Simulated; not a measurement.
{"formula": "Cs2SrP2O7", "space_group": "C2/c", "property": "infrared spectrum", "method": {"name": "r²SCAN, from the harmonic vibrations at Γ and the Born charges", "program": "dft", "known_error": "In our tests of r²SCAN on 200 measured infrared and Raman lines of 41 crystals, half of the frequencies were within 1.6% and nine in ten within 7%, soft ones worst, but no intensity was compared with a measurement."}, "notes": ["By symmetry, the optical modes are 16Ag + 17Bg, seen in Raman spectra alone; and 18Au + 18Bu, seen in infrared spectra alone.", "Only a few kinds of bond are examined in naming a mode's motion, so it may also stretch others.", "The lines are at their harmonic, transverse frequencies. Stability away from Γ wasn't calculated. Intensities are areas, averaged over directions and for a mole of the formula as it's written. A relative one has the largest as 100, and is null where symmetry forbids the line. Brackets give the direction of the field that is absorbed. Only the main shares of the kinetic energy are given.", "The remaining notes are on the crystal's structure and ground state.", "The gap in r²SCAN is typically 20 to 30% too narrow, by our tests."], "caution": "Some of these results are doubtful; see the notes after them.", "structure": {"cell": {"a": 10.58, "b": 6.079, "c": 13.522, "beta": 106.37}, "sites": [["Cs", "8f", 0.144, 0.2737, 0.6666], ["Sr", "4c", 0.25, 0.25, 0], ["P", "8f", 0.0351, 0.232, 0.3676], ["O", "4e", 0, 0.3278, 0.25], ["O", "8f", 0.0975, 0.2096, 0.1099], ["O", "8f", 0.1059, 0.0132, 0.3699], ["O", "8f", 0.1208, 0.4145, 0.4281]], "relaxed_in": "r²SCAN", "starting_structure": "a measured one from the Crystallography Open Database"}, "values": {"infrared_active_lines": 36, "strongest_line_cm-1": 1096, "its_intensity_km_per_mol": 1493, "total_intensity_km_per_mol": 6882, "highest_polar_longitudinal_frequency_cm-1": 1185, "lines": [{"frequency_cm-1": 23, "symmetry": "Bg", "relative_intensity": null, "raman_active": true, "kinetic_energy": "Cs 50%, O 47%"}, {"frequency_cm-1": 39, "symmetry": "Bu (⊥ b)", "relative_intensity": 0, "raman_active": false, "kinetic_energy": "Cs 38%, O 35%, Sr 18%"}, {"frequency_cm-1": 40, "symmetry": "Au (∥ b)", "relative_intensity": 0, "raman_active": false, "kinetic_energy": "Cs 51%, O 25%, Sr 16%"}, {"frequency_cm-1": 52, "symmetry": "Ag", "relative_intensity": null, "raman_active": true, "kinetic_energy": "Cs 94%"}, {"frequency_cm-1": 54, "symmetry": "Bg", "relative_intensity": null, "raman_active": true, "kinetic_energy": "Cs 88%"}, {"frequency_cm-1": 55, "symmetry": "Au (∥ b)", "relative_intensity": 0, "raman_active": false, "kinetic_energy": "Cs 97%"}, {"frequency_cm-1": 57, "symmetry": "Ag", "relative_intensity": null, "raman_active": true, "kinetic_energy": "Cs 81%"}, {"frequency_cm-1": 61, "symmetry": "Bu (⊥ b)", "relative_intensity": 4, "raman_active": false, "kinetic_energy": "Cs 50%, O 25%"}, {"frequency_cm-1": 64, "symmetry": "Ag", "relative_intensity": null, "raman_active": true, "kinetic_energy": "Cs 82%"}, {"frequency_cm-1": 70, "symmetry": "Bg", "relative_intensity": null, "raman_active": true, "kinetic_energy": "Cs 71%, O 26%"}, {"frequency_cm-1": 77, "symmetry": "Bg", "relative_intensity": null, "raman_active": true, "kinetic_energy": "Cs 54%, O 42%"}, {"frequency_cm-1": 88, "symmetry": "Bu (⊥ b)", "relative_intensity": 0, "raman_active": false, "kinetic_energy": "O 72%, Cs 22%", "motion": "bends P₂O₇ groups"}, {"frequency_cm-1": 96, "symmetry": "Bu (⊥ b)", "relative_intensity": 3, "raman_active": false, "kinetic_energy": "O 40%, Cs 37%, Sr 15%"}, {"frequency_cm-1": 96, "symmetry": "Au (∥ b)", "relative_intensity": 0, "raman_active": false, "kinetic_energy": "Cs 47%, O 27%, Sr 18%"}, {"frequency_cm-1": 105, "symmetry": "Ag", "relative_intensity": null, "raman_active": true, "kinetic_energy": "O 63%, Cs 24%", "motion": "turns P₂O₇ groups"}, {"frequency_cm-1": 108, "symmetry": "Au (∥ b)", "relative_intensity": 2, "raman_active": false, "kinetic_energy": "Sr 35%, Cs 34%, O 25%"}, {"frequency_cm-1": 112, "symmetry": "Bg", "relative_intensity": null, "raman_active": true, "kinetic_energy": "O 58%, P 23%, Cs 20%"}, {"frequency_cm-1": 114, "symmetry": "Bu (⊥ b)", "relative_intensity": 0, "raman_active": false, "kinetic_energy": "Cs 48%, Sr 27%, O 19%"}, {"frequency_cm-1": 117, "symmetry": "Au (∥ b)", "relative_intensity": 0, "raman_active": false, "kinetic_energy": "Sr 51%, O 28%, Cs 16%"}, {"frequency_cm-1": 129, "symmetry": "Bg", "relative_intensity": null, "raman_active": true, "kinetic_energy": "O 77%, P 17%"}, {"frequency_cm-1": 143, "symmetry": "Au (∥ b)", "relative_intensity": 1, "raman_active": false, "kinetic_energy": "Sr 49%, O 48%"}, {"frequency_cm-1": 144, "symmetry": "Bu (⊥ b)", "relative_intensity": 4, "raman_active": false, "kinetic_energy": "Sr 51%, O 46%"}, {"frequency_cm-1": 152, "symmetry": "Ag", "relative_intensity": null, "raman_active": true, "kinetic_energy": "O 61%, P 25%", "motion": "shifts P₂O₇ groups"}, {"frequency_cm-1": 157, "symmetry": "Bu (⊥ b)", "relative_intensity": 4, "raman_active": false, "kinetic_energy": "O 51%, Sr 44%"}, {"frequency_cm-1": 162, "symmetry": "Ag", "relative_intensity": null, "raman_active": true, "kinetic_energy": "O 93%", "motion": "bends P₂O₇ groups"}, {"frequency_cm-1": 162, "symmetry": "Bg", "relative_intensity": null, "raman_active": true, "kinetic_energy": "O 66%, P 28%"}, {"frequency_cm-1": 169, "symmetry": "Bg", "relative_intensity": null, "raman_active": true, "kinetic_energy": "O 81%"}, {"frequency_cm-1": 172, "symmetry": "Bu (⊥ b)", "relative_intensity": 10, "raman_active": false, "kinetic_energy": "Sr 56%, O 34%"}, {"frequency_cm-1": 174, "symmetry": "Au (∥ b)", "relative_intensity": 17, "raman_active": false, "kinetic_energy": "Sr 50%, O 38%"}, {"frequency_cm-1": 175, "symmetry": "Au (∥ b)", "relative_intensity": 4, "raman_active": false, "kinetic_energy": "O 75%, Sr 20%", "motion": "bends P₂O₇ groups"}, {"frequency_cm-1": 186, "symmetry": "Bu (⊥ b)", "relative_intensity": 17, "raman_active": false, "kinetic_energy": "O 52%, Sr 37%"}, {"frequency_cm-1": 188, "symmetry": "Ag", "relative_intensity": null, "raman_active": true, "kinetic_energy": "O 92%", "motion": "bends P₂O₇ groups"}, {"frequency_cm-1": 196, "symmetry": "Au (∥ b)", "relative_intensity": 0, "raman_active": false, "kinetic_energy": "O 60%, Sr 36%", "motion": "bends P₂O₇ groups"}, {"frequency_cm-1": 317, "symmetry": "Ag", "relative_intensity": null, "raman_active": true, "kinetic_energy": "O 83%, P 17%", "motion": "bends P₂O₇ groups"}, {"frequency_cm-1": 324, "symmetry": "Bu (⊥ b)", "relative_intensity": 0, "raman_active": false, "kinetic_energy": "O 92%", "motion": "bends P₂O₇ groups"}, {"frequency_cm-1": 327, "symmetry": "Au (∥ b)", "relative_intensity": 0, "raman_active": false, "kinetic_energy": "O 93%", "motion": "bends P₂O₇ groups"}, {"frequency_cm-1": 330, "symmetry": "Au (∥ b)", "relative_intensity": 0, "raman_active": false, "kinetic_energy": "O 78%, P 18%", "motion": "bends P₂O₇ groups"}, {"frequency_cm-1": 330, "symmetry": "Bg", "relative_intensity": null, "raman_active": true, "kinetic_energy": "O 91%", "motion": "bends P₂O₇ groups"}, {"frequency_cm-1": 335, "symmetry": "Ag", "relative_intensity": null, "raman_active": true, "kinetic_energy": "O 92%", "motion": "bends P₂O₇ groups"}, {"frequency_cm-1": 395, "symmetry": "Bu (⊥ b)", "relative_intensity": 2, "raman_active": false, "kinetic_energy": "O 99%", "motion": "bends P₂O₇ groups"}, {"frequency_cm-1": 405, "symmetry": "Bg", "relative_intensity": null, "raman_active": true, "kinetic_energy": "O 100%", "motion": "bends P₂O₇ groups"}, {"frequency_cm-1": 440, "symmetry": "Au (∥ b)", "relative_intensity": 5, "raman_active": false, "kinetic_energy": "O 94%", "motion": "bends P₂O₇ groups"}, {"frequency_cm-1": 447, "symmetry": "Ag", "relative_intensity": null, "raman_active": true, "kinetic_energy": "O 96%", "motion": "bends P₂O₇ groups"}, {"frequency_cm-1": 502, "symmetry": "Bu (⊥ b)", "relative_intensity": 22, "raman_active": false, "kinetic_energy": "O 69%, P 31%", "motion": "bends P₂O₇ groups"}, {"frequency_cm-1": 509, "symmetry": "Au (∥ b)", "relative_intensity": 0, "raman_active": false, "kinetic_energy": "O 71%, P 28%", "motion": "bends P₂O₇ groups"}, {"frequency_cm-1": 509, "symmetry": "Bg", "relative_intensity": null, "raman_active": true, "kinetic_energy": "O 76%, P 24%", "motion": "bends P₂O₇ groups"}, {"frequency_cm-1": 512, "symmetry": "Bu (⊥ b)", "relative_intensity": 24, "raman_active": false, "kinetic_energy": "O 55%, P 45%", "motion": "bends P₂O₇ groups"}, {"frequency_cm-1": 514, "symmetry": "Ag", "relative_intensity": null, "raman_active": true, "kinetic_energy": "O 73%, P 27%", "motion": "bends P₂O₇ groups"}, {"frequency_cm-1": 547, "symmetry": "Bu (⊥ b)", "relative_intensity": 9, "raman_active": false, "kinetic_energy": "O 76%, P 23%", "motion": "bends P₂O₇ groups"}, {"frequency_cm-1": 549, "symmetry": "Bg", "relative_intensity": null, "raman_active": true, "kinetic_energy": "O 76%, P 24%", "motion": "bends P₂O₇ groups"}, {"frequency_cm-1": 552, "symmetry": "Bg", "relative_intensity": null, "raman_active": true, "kinetic_energy": "O 64%, P 36%", "motion": "bends P₂O₇ groups"}, {"frequency_cm-1": 587, "symmetry": "Ag", "relative_intensity": null, "raman_active": true, "kinetic_energy": "O 78%, P 22%", "motion": "bends P₂O₇ groups"}, {"frequency_cm-1": 588, "symmetry": "Au (∥ b)", "relative_intensity": 3, "raman_active": false, "kinetic_energy": "O 79%, P 20%", "motion": "bends P₂O₇ groups"}, {"frequency_cm-1": 687, "symmetry": "Ag", "relative_intensity": null, "raman_active": true, "kinetic_energy": "P 56%, O 44%", "motion": "stretches P–O symmetrically"}, {"frequency_cm-1": 688, "symmetry": "Au (∥ b)", "relative_intensity": 7, "raman_active": false, "kinetic_energy": "P 56%, O 44%", "motion": "stretches P–O symmetrically"}, {"frequency_cm-1": 885, "symmetry": "Bu (⊥ b)", "relative_intensity": 86, "raman_active": false, "kinetic_energy": "O 82%, P 18%", "motion": "stretches P–O"}, {"frequency_cm-1": 955, "symmetry": "Bg", "relative_intensity": null, "raman_active": true, "kinetic_energy": "O 77%, P 23%", "motion": "stretches P–O"}, {"frequency_cm-1": 992, "symmetry": "Bu (⊥ b)", "relative_intensity": 0, "raman_active": false, "kinetic_energy": "O 99%", "motion": "stretches P–O"}, {"frequency_cm-1": 995, "symmetry": "Bg", "relative_intensity": null, "raman_active": true, "kinetic_energy": "O 99%", "motion": "stretches P–O"}, {"frequency_cm-1": 1019, "symmetry": "Au (∥ b)", "relative_intensity": 6, "raman_active": false, "kinetic_energy": "O 83%, P 17%", "motion": "stretches P–O symmetrically"}, {"frequency_cm-1": 1022, "symmetry": "Ag", "relative_intensity": null, "raman_active": true, "kinetic_energy": "O 84%, P 16%", "motion": "stretches P–O symmetrically"}, {"frequency_cm-1": 1092, "symmetry": "Ag", "relative_intensity": null, "raman_active": true, "kinetic_energy": "O 56%, P 44%", "motion": "stretches P–O antisymmetrically"}, {"frequency_cm-1": 1093, "symmetry": "Bg", "relative_intensity": null, "raman_active": true, "kinetic_energy": "O 56%, P 44%", "motion": "stretches P–O antisymmetrically"}, {"frequency_cm-1": 1093, "symmetry": "Au (∥ b)", "relative_intensity": 4, "raman_active": false, "kinetic_energy": "O 55%, P 45%", "motion": "stretches P–O antisymmetrically"}, {"frequency_cm-1": 1096, "symmetry": "Bu (⊥ b)", "relative_intensity": 100, "raman_active": false, "kinetic_energy": "O 55%, P 45%", "motion": "stretches P–O antisymmetrically"}, {"frequency_cm-1": 1108, "symmetry": "Bu (⊥ b)", "relative_intensity": 26, "raman_active": false, "kinetic_energy": "O 56%, P 44%", "motion": "stretches P–O antisymmetrically"}, {"frequency_cm-1": 1112, "symmetry": "Bg", "relative_intensity": null, "raman_active": true, "kinetic_energy": "O 56%, P 44%", "motion": "stretches P–O antisymmetrically"}, {"frequency_cm-1": 1116, "symmetry": "Ag", "relative_intensity": null, "raman_active": true, "kinetic_energy": "O 55%, P 45%", "motion": "stretches P–O antisymmetrically"}, {"frequency_cm-1": 1120, "symmetry": "Au (∥ b)", "relative_intensity": 99, "raman_active": false, "kinetic_energy": "O 55%, P 45%", "motion": "stretches P–O antisymmetrically"}]}, "ground_state": {"method": "r²SCAN", "program": "dft", "energy_above_hull_meV_per_atom": 0, "magnetic_order": "none"}, "notes_on_the_results": {"notes": ["The second strongest line, at 1120 cm⁻¹, is 99% as strong as the strongest, so a small error could make them change places.", "The Born charges, as means over directions and each element's atoms, are 1.34 for Cs, 2.70 for Sr, 3.37 for P and −1.73 for O. A line's dipole needn't follow from the mean Born charges, since their principal values run from −3.36 to −1.02 for O.", "The lowest vibration at Γ, at 23 cm⁻¹, is too near zero to tell whether the crystal would distort."]}, "run_times": {"this_property": ["r²SCAN DFPT Γ-point phonons, permittivity and Born charges with their ground state (24 atoms, 30 k-points, further k-points of its own for the field's response): 36 s on 16 vCPUs (AMD EPYC)."]}}